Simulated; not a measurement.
{"formula": "In2Sn2Te5", "space_group": "C2/m", "property": "electric field gradients and quadrupole couplings", "method": {"name": "r²SCAN+rVV10", "program": "dft", "known_error": "In our tests on 74 crystals, 83 quadrupole couplings of various elements lay typically 10% from the measured ones, and within 25% four times in five, though small ones can be far off."}, "notes": ["The gradients are for atoms at rest. Vzz is the tensor's principal value of largest size. A coupling is the size of eQVzz/h, for the isotope's tabulated quadrupole moment Q (Stone, IAEA, INDC(NDS)-0833, 2021). A site's number counts its element's sites in the structure's order.", "Spin–orbit coupling is left out, which can move the gradients at and beside In, Sn and Te. In our tests it moved some heavy elements' by next to nothing, and Bi's in Bi₂Se₃ by over half."], "caution": "Some of these results are doubtful; see the notes after them.", "structure": {"cell": {"a": 15.241, "b": 4.433, "c": 11.533, "beta": 123.96}, "sites": [["In", "4i", 0.217, 0, 0.6023], ["Sn", "4i", 0.4007, 0, 0.0739], ["Te", "2a", 0, 0, 0], ["Te", "4i", 0.1829, 0, 0.812], ["Te", "4i", 0.3965, 0, 0.5833]], "relaxed_in": "r²SCAN+rVV10", "starting_structure": "a calculated one from the Alexandria database"}, "values": {"sites": {"In": {"Vzz_1e21_V_per_m2": -8.7, "asymmetry": 0.16, "Vzz_axis": "towards a neighbouring Te", "isotope": "115In", "quadrupole_coupling_size_MHz": 162, "highest_NQR_line_MHz": 27.0}, "Sn": {"Vzz_1e21_V_per_m2": 2.42, "asymmetry": 0.34}, "Te1": {"Vzz_1e21_V_per_m2": -38.8, "asymmetry": 0.14}, "Te2": {"Vzz_1e21_V_per_m2": 36.3, "asymmetry": 0.48}, "Te3": {"Vzz_1e21_V_per_m2": 7.16, "asymmetry": 0.96}}}, "ground_state": {"method": "r²SCAN+rVV10", "program": "dft", "energy_above_hull_meV_per_atom": 98, "magnetic_order": "none"}, "notes_on_the_results": {"notes": ["By Löwdin's projections, In's p orbital along the axis of Vzz holds 0.60 electrons, and the two across it 0.53 each on average. These counts move charge from anions to cations, so they compare only between sites with like neighbours, and to about 0.03 electron. In our tests an imbalance of under 0.2 electron followed the gradient poorly.", "Where the asymmetry is near 1, Vzz's sign and axis say little.", "The remaining notes are on the crystal's structure and ground state.", "In r²SCAN+rVV10, a gap as narrow as this crystal's is often half the real one, or less."]}, "run_times": {"this_property": ["r²SCAN+rVV10 single point with electric field gradients (9 atoms, 120 k-points): 26 s on 4 vCPUs (AMD EPYC).", "r²SCAN+rVV10 single point (9 atoms, 120 k-points): 37 s on 4 vCPUs (AMD EPYC).", "Together these used 4.2 vCPU-minutes."]}}